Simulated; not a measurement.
{"series": "Guests making the same hops into vacancies of amorphous Ti₃₅Al₁₅N₅₀, in which only the guest changes", "guest": "K", "host": "amorphous Ti₃₅Al₁₅N₅₀", "what": "One K atom on a site of Ti, hopping into a vacancy of that site's element beside it. A real glass needn't diffuse by vacancies, which can close up, above all when it's warm.", "method": "Plane-wave PAW DFT in our DFT code, in neutral cells at the host's own lattice, with a Gaussian smearing of 0.1 eV and no vibrational terms. r²SCAN relaxed the atoms to about 0.025 eV/Å, and ran climbing-image elastic bands to 0.06, at the one k-point (¼, ¼, ¼) and without the program's default test that a top has only one unstable direction. Its energies are single points with a search for lower electronic states, on a shifted 2×2×2 mesh, with a smooth cutoff centred on 510 eV, and are extrapolated to no smearing. PBEsol and RPBE have the same structures, scaled to the host's volume in that functional, with no relaxation or search of their own, so a very low barrier can come out negative. They start from r²SCAN's state, or for a foreign guest from V to Ni afresh, with a moment on it.", "search": "The learned potential PET-MAD-S 1.6 tried 24 random vacancies, each with up to three of its nearest like atoms. 23 stayed open at both ends of a hop with a barrier, and each took its easiest such hop. r²SCAN ran 12 of them for the host's own atom, and these are among those that it confirmed. So they aren't a fair sample of all its sites, and probably favour that atom over a guest. A guest starts from that atom's band. The potential also relaxed three bowed paths for it, and r²SCAN ran the lowest that went another way, if that was about as low. Other neighbours' hops, and the vacancy's way back round the guest, weren't tried.", "definitions": "The substitution energy is that of exchanging a host atom for the guest, with both elements as reservoirs. It and the binding count from any lower state to which the host relaxed once its atom was put back (host_settled_by_eV). A vacancy's formation energy is against its own element too. The binding is positive where the guest makes the vacancy cheaper to form. The barrier is the path's top over its start. The activation over the host's own atom is the guest's barrier, less that atom's on the same hop and less the binding. An element's reference is its crystal, relaxed in each functional: body-centred cubic K; hexagonal close-packed Ti. A rate is (kT/h) exp(−barrier/kT), with that prefactor assumed, for a guest that is already at the start. It ignores the hop back, and so is no rate of diffusion. Neighbours lie within 0.45 Å of the sum of the two covalent radii. Charges and volumes are Bader's, and are null where the program warned of unstable basins at or beside the guest, and for Be, whose charges proved erratic. Moments are Hirshfeld's, and in a host that is otherwise no magnet a small one on the cell alone may be an artefact. atoms_near lists those within 3.6 Å of the guest, by their x, y and z from it in Å. band is at the one k-point, and gives each image's distance of the guest from its start in Å, and its energy in eV. Of the other bands, an unfinished one was usually stopped as too high, so its top is no saddle, and one to no well ends under 0.05 eV below its top. band's_warnings are the program's own codes. estimated_change_at_a_relaxed_volume_eV comes from the pressures and the bulk modulus, and isn't included in any value.", "lab_check": "This sort of host hasn't been checked. In metallic glasses, changes between guests in the main method's mean activation over the host's own atom missed those in measured activation energies of diffusion by 105% of their size.", "known_errors": "Sites differ, and one guest's barriers in one host scatter by a median 60% of their mean. A missed path leaves a barrier too high. Twice as many bowed paths from another seed moved 48 barriers by a mean of 0.000 eV (0.0% of their mean size). Going from the one k-point to the mesh moved 1309 barriers of voids and vacancies by a mean of 0.05 eV (5% of their mean size), and a 3×3×3 mesh then moved 16 voids' barriers by a mean of 0.02 eV (1% of their mean size). VASP's r²SCAN, on the same structures, differed from 23 barriers by a mean of 0.005 eV (0.5% of their mean size). The test of a top's order left 13 voids' barriers unchanged, 12 of them in metallic glasses. Three more, in trial cells of nitrides, gave no comparison, as the repeat found a lower start. No larger cell was tried.", "the_host": {"cells": "3 periodic cells with no surface, chosen from four or five for a low energy and no strong Bragg peak, though so small a cell can be partly ordered or demixed. Learned potentials quenched them from the melt (NEP89, under 1 GPa, at about 400 K/ps; PET-MAD-S 1.6 at about 200 K/ps), with springs to keep hot anions from pairing. The learned PET-MAD-S 1.6 annealed each briefly and kept whichever of 430 or more local disturbances, swaps of unlike atoms among them, lowered it, and r²SCAN relaxed it to about zero stress. Such a glass can still settle further, and a deposited film can be more porous, less pure or crystalline.", "atoms_in_a_cell": {"Al": 18, "N": 60, "Ti": 42}, "in_r²SCAN_without_spin": {"density_g_cm3": 4.16, "one_cell's_rough_bulk_modulus_GPa": 170, "states_at_the_Fermi_level_per_eV_and_atom": 0.29, "mean_Bader_charges_e": {"Al": 2.34, "N": -1.94, "Ti": 1.77}}}, "over_the_hops": {"on_Ti_sites": {"substitution_energy_eV": {"count": 4, "mean": {"r²SCAN": 3.52, "PBEsol": 3.68, "RPBE": 3.52}, "r²SCAN's_range": [2.98, 4.37], "r²SCAN's_standard_error": 0.32, "methods'_agreement_beyond_0.05_eV": {"on_each_member's_sign": {"agree": 4, "disagree": 0}, "on_each_pair's_order": {"agree": 6, "disagree": 0}}}, "binding_to_the_vacancy_eV": {"count": 1, "mean": {"r²SCAN": 1.29, "PBEsol": 1.45, "RPBE": 1.32}, "methods'_agreement_beyond_0.05_eV": {"on_each_member's_sign": {"agree": 1, "disagree": 0}}}, "barrier_eV": {"count": 1, "mean": {"r²SCAN": 0.17, "PBEsol": 0.24, "RPBE": 0.09}, "methods'_agreement_beyond_0.05_eV": {"on_each_member's_sign": {"agree": 1, "disagree": 0}}}, "activation_over_the_host's_own_atom_eV": null}}, "hops": [{"hop": 1, "cell": 1, "between_sites_of": "Ti", "no_barrier": "From both sites the guest relaxed to within 1 Å of one place, so it makes no hop between them.", "no_binding": "The guest's places with and without the vacancy are 1.3 Å apart, so the difference between two sites might count as binding.", "doubts": ["At the start, the guest lies over 1 Å from its place in the hop of the host's own atom."], "substitution_energy_eV": {"r²SCAN": 3.11, "PBEsol": 3.33, "RPBE": 3.21}, "barrier_of_the_host's_own_atom_eV": {"r²SCAN": 0.31, "PBEsol": 0.4, "RPBE": 0.37}, "vacancy's_formation_energy_with_no_guest_eV": {"r²SCAN": 3.22, "RPBE": 2.9}, "in_r²SCAN": {"with_no_vacancy": {"distance_from_the_site_Å": 0.7, "neighbours": {"Al": {"count": 1, "shortest_Å": 2.82, "mean_Å": 2.82}, "N": {"count": 6, "shortest_Å": 2.35, "mean_Å": 2.64}, "Ti": {"count": 11, "shortest_Å": 3.02, "mean_Å": 3.36}}, "charge_e": 0.66, "volume_Å³": 14.9, "moment_μB": 0.0, "cell's_moment_μB": 0.5}, "at_the_start": {"neighbours": {"Al": {"count": 3, "shortest_Å": 3.06, "mean_Å": 3.23}, "N": {"count": 6, "shortest_Å": 2.46, "mean_Å": 2.72}, "Ti": {"count": 9, "shortest_Å": 3.09, "mean_Å": 3.54}}, "charge_e": 0.75, "volume_Å³": 16.3, "moment_μB": 0.0, "atoms_near": "N 0.82 1.32 1.90; N -0.28 -2.36 -0.94; N -2.58 0.14 -0.36; N -0.62 2.11 -1.78; N 0.05 -1.78 2.25; N 1.25 -0.05 -2.73; Al -1.93 0.67 -2.28; Ti 1.39 1.87 -2.02; Al 0.23 -1.59 -2.65; N 2.88 -0.91 1.05; Ti 0.18 -0.01 3.25; Ti -0.63 -3.10 0.88; Ti 2.63 0.86 1.97; Ti -0.59 2.52 2.31; Al -2.04 -2.33 -1.70"}}}, {"hop": 2, "cell": 1, "between_sites_of": "Ti", "no_binding": "The guest's places with and without the vacancy are 1.3 Å apart, so the difference between two sites might count as binding.", "doubts": ["At the start, the guest lies over 1 Å from its place in the hop of the host's own atom."], "barrier_eV": {"r²SCAN": 0.17, "PBEsol": 0.24, "RPBE": 0.09}, "end_over_start_eV": {"r²SCAN": -0.03, "PBEsol": -0.06, "RPBE": -0.02}, "substitution_energy_eV": {"r²SCAN": 2.98, "PBEsol": 3.07, "RPBE": 3.03}, "barrier_of_the_host's_own_atom_eV": {"r²SCAN": 0.92, "PBEsol": 0.98, "RPBE": 0.81}, "log10_of_the_hop's_rate_per_s": {"100 °C": {"r²SCAN": 10.6, "PBEsol": 9.7, "RPBE": 11.6, "spread": 1.9}, "400 °C": {"r²SCAN": 11.9, "PBEsol": 11.4, "RPBE": 12.5, "spread": 1.1}}, "in_r²SCAN": {"with_no_vacancy": {"distance_from_the_site_Å": 0.3, "neighbours": {"Al": {"count": 3, "shortest_Å": 2.92, "mean_Å": 3.15}, "N": {"count": 4, "shortest_Å": 2.53, "mean_Å": 2.59}, "Ti": {"count": 11, "shortest_Å": 3.02, "mean_Å": 3.59}}, "charge_e": 0.71, "volume_Å³": 16.1, "moment_μB": 0.0, "cell's_moment_μB": 0.6}, "at_the_start": {"neighbours": {"Al": {"count": 3, "shortest_Å": 2.67, "mean_Å": 2.98}, "N": {"count": 6, "shortest_Å": 2.48, "mean_Å": 2.71}, "Ti": {"count": 6, "shortest_Å": 2.97, "mean_Å": 3.34}}, "charge_e": 0.7, "volume_Å³": 15.5, "moment_μB": 0.0, "cell's_moment_μB": 0.9, "atoms_near": "N -1.76 1.01 -1.42; N 1.10 1.93 -1.36; N 0.13 0.09 2.63; Al 1.71 -0.77 1.91; N 1.35 -2.23 0.82; N 0.04 -1.63 -2.20; Al 1.71 2.28 0.52; Ti 0.13 -2.91 -0.54; N 2.73 0.69 1.13; Ti -1.84 -0.87 -2.31; Ti -1.98 2.54 -0.22; Ti -0.52 2.05 -2.50; N -2.45 1.60 1.55; Al -2.56 -2.04 0.73; Ti -1.68 0.51 2.97; N 0.67 2.94 1.92"}, "at_the_top": {"neighbours": {"Al": {"count": 3, "shortest_Å": 2.69, "mean_Å": 2.93}, "N": {"count": 5, "shortest_Å": 2.41, "mean_Å": 2.57}, "Ti": {"count": 6, "shortest_Å": 2.91, "mean_Å": 3.45}}, "charge_e": 0.71, "volume_Å³": 15.4, "moment_μB": 0.0, "cell's_moment_μB": 0.3, "atoms_near": "N -0.81 -1.53 -1.68; N 0.36 2.27 -0.77; N 0.55 -2.11 1.41; N -2.32 1.11 -0.72; Al 0.90 -0.61 2.47; N 1.97 0.86 1.71; Al 0.97 2.49 1.13; Ti -0.78 -2.80 0.12; Ti -2.60 -0.56 -1.63; Al 3.11 0.64 0.21; N -0.63 0.27 3.12; Ti -1.25 2.26 -1.92; N 3.02 -0.77 -1.03"}, "moving_most_across_the_top": "the guest", "at_the_end": {"neighbours": {"Al": {"count": 5, "shortest_Å": 2.81, "mean_Å": 3.11}, "N": {"count": 7, "shortest_Å": 2.36, "mean_Å": 2.72}, "Ti": {"count": 6, "shortest_Å": 3.07, "mean_Å": 3.46}}, "charge_e": 0.72, "volume_Å³": 15.2, "moment_μB": 0.0, "cell's_moment_μB": 0.5}, "jump_Å": 1.87, "neighbours_left_behind": 5, "other_atoms_that_moved_over_1_Å": [], "band": [[0.0, 0.0], [0.2, 0.01], [0.5, 0.09], [0.7, 0.14], [1.0, 0.18], [1.3, 0.14], [1.6, 0.02], [1.8, -0.04], [1.9, -0.04], [1.9, -0.05]], "moved_with_spin": false, "rise_in_the_cell's_pressure_from_start_to_top_GPa": 0.6, "estimated_change_at_a_relaxed_volume_eV": {"barrier": -0.05}}}, {"hop": 3, "cell": 2, "between_sites_of": "Ti", "no_barrier": "From both sites the guest relaxed to within 1 Å of one place, so it makes no hop between them.", "left_the_site": "With no vacancy beside it, the guest slid 1.2 Å off the site.", "no_binding": "The guest's places with and without the vacancy are 2.6 Å apart, so the difference between two sites would count as binding.", "doubts": ["At the start, the guest lies over 1 Å from its place in the hop of the host's own atom."], "substitution_energy_eV": {"r²SCAN": 3.62, "PBEsol": 3.93, "RPBE": 3.61}, "barrier_of_the_host's_own_atom_eV": {"r²SCAN": 0.62, "PBEsol": 0.72, "RPBE": 0.52}, "vacancy's_formation_energy_with_no_guest_eV": {"r²SCAN": 2.84, "PBEsol": 3.07, "RPBE": 2.36}, "in_r²SCAN": {"with_no_vacancy": {"distance_from_the_site_Å": 1.2, "neighbours": {"Al": {"count": 4, "shortest_Å": 2.71, "mean_Å": 3.24}, "N": {"count": 8, "shortest_Å": 2.26, "mean_Å": 2.69}, "Ti": {"count": 8, "shortest_Å": 2.6, "mean_Å": 3.22}}, "charge_e": 0.69, "volume_Å³": 13.7, "moment_μB": 0.0, "cell's_moment_μB": 0.1}, "at_the_start": {"neighbours": {"Al": {"count": 1, "shortest_Å": 3.22, "mean_Å": 3.22}, "N": {"count": 7, "shortest_Å": 2.5, "mean_Å": 2.74}, "Ti": {"count": 8, "shortest_Å": 2.94, "mean_Å": 3.29}}, "charge_e": 0.74, "volume_Å³": 16.0, "moment_μB": 0.0, "cell's_moment_μB": 0.8, "atoms_near": "N 1.71 1.43 1.14; N -1.99 0.21 -1.64; N -1.34 2.26 0.62; N 2.54 -0.80 -0.62; N -1.94 -1.35 1.42; N 0.82 1.88 -1.88; Ti -2.63 -1.27 -0.33; Ti 2.39 1.61 -0.93; Ti 2.82 -0.15 1.15; Ti -0.70 -2.85 1.09; N -1.37 -2.66 -0.94; Ti -1.16 -1.37 -2.62; Al 0.56 1.67 2.69; Ti -2.83 1.65 -0.49"}}}, {"hop": 4, "cell": 3, "between_sites_of": "Ti", "no_barrier": "From both sites the guest relaxed to within 1 Å of one place, so it makes no hop between them.", "substitution_energy_eV": {"r²SCAN": 4.37, "PBEsol": 4.41, "RPBE": 4.25}, "binding_to_the_vacancy_eV": {"r²SCAN": 1.29, "PBEsol": 1.45, "RPBE": 1.32}, "barrier_of_the_host's_own_atom_eV": {"r²SCAN": 0.59, "PBEsol": 0.45, "RPBE": 0.56}, "vacancy's_formation_energy_with_no_guest_eV": {"r²SCAN": 2.75, "PBEsol": 3.31, "RPBE": 2.3}, "in_r²SCAN": {"with_no_vacancy": {"distance_from_the_site_Å": 0.2, "neighbours": {"Al": {"count": 4, "shortest_Å": 2.83, "mean_Å": 2.96}, "N": {"count": 7, "shortest_Å": 2.37, "mean_Å": 2.58}, "Ti": {"count": 7, "shortest_Å": 2.81, "mean_Å": 3.45}}, "charge_e": 0.69, "volume_Å³": 13.5, "moment_μB": 0.0, "cell's_moment_μB": 1.7}, "at_the_start": {"neighbours": {"Al": {"count": 4, "shortest_Å": 3.07, "mean_Å": 3.12}, "N": {"count": 7, "shortest_Å": 2.48, "mean_Å": 2.75}, "Ti": {"count": 8, "shortest_Å": 3.22, "mean_Å": 3.57}}, "charge_e": 0.76, "volume_Å³": 15.6, "moment_μB": 0.0, "cell's_moment_μB": 0.8, "atoms_near": "N -0.29 2.24 -1.05; N 1.10 0.29 2.26; N -0.89 -2.05 -1.19; N 2.29 1.10 -0.23; N -2.93 0.18 -0.07; N -1.40 1.94 1.86; Al -2.48 -1.12 -1.42; Al -0.48 -0.40 3.02; Al 2.09 1.66 1.56; N 0.53 -3.04 0.81; Ti -1.43 -2.77 0.81; Al -1.39 2.93 0.24; N -2.02 -1.38 2.19; Ti 0.03 -1.25 -3.04; Ti 1.64 2.73 -0.91; N 1.74 -1.89 -2.10; Ti 0.62 -3.09 -1.18; Ti 2.08 -1.24 2.62"}}}], "run_times": ["r²SCAN relaxations and elastic bands in our DFT code, for a hop into a vacancy, 4 runs (119 atoms): 36 to 44 s each on one H200.", "searches for lower electronic states, and single points in r²SCAN, PBEsol and RPBE, in our DFT code, 6 runs (119 to 120 atoms): 34 to 154 s each on one H200.", "a search for paths on the learned potential PET-MAD-S 1.6, 4 runs (119 atoms): 53 to 105 s each on 4 vCPUs (AMD EPYC).", "r²SCAN relaxations and elastic bands in our DFT code, for a hop into a vacancy, 4 runs (119 atoms): 17 to 40 s each on one H100.", "searches for lower electronic states, and single points in r²SCAN, PBEsol and RPBE, in our DFT code, 9 runs (119 to 120 atoms): 34 to 174 s each on one H100.", "r²SCAN relaxations in our DFT code, of a guest on the host's site, 4 runs (120 atoms): 118 to 235 s each on 8 vCPUs (AMD EPYC 9755).", "r²SCAN relaxation of an element's crystal in our DFT code, 2 runs (1 to 2 atoms): 8 to 12 s each on 8 vCPUs (AMD EPYC).", "PBEsol relaxation of an element's crystal in our DFT code, 2 runs (1 to 2 atoms): 7 to 8 s each on 8 vCPUs (AMD EPYC).", "RPBE relaxation of an element's crystal in our DFT code, 2 runs (1 to 2 atoms): 8 s each on 8 vCPUs (AMD EPYC)."]}